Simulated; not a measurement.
{"conductor": "CoSi2 (fluorite)", "boundary": "Σ5 (430)/(100)[001] asymmetric tilt boundary", "disorientation_deg": 36.9, "series": ["The resistance of grain boundaries in CoSi2 (fluorite): the misorientation of the (310) twin, on other planes through [001]", "The resistance of the Σ5 (430)/(100)[001] asymmetric tilt boundary in cubic conductors"], "method": "Landauer transmission at zero bias between two semi-infinite perfect crystals, from plane-wave PAW DFT in our DFT code, in r²SCAN, PBEsol and LDA, all on one structure. The junction's potential comes from a slab of 285 atoms, with about 15 Å or more of each crystal, k-points that span 57 Å or more, Fermi–Dirac occupations at 300 K and no search for lower electronic states. Each crystal's potential comes from a bulk run of its own. The plane waves fade out smoothly around 510 eV in r²SCAN, 390 eV in PBEsol and 510 eV in LDA. The conductance per area, G, is averaged over the electrons' energies at 300 K, with the atoms at rest, and is summed over 294 inequivalent k-points in r²SCAN, which the program refined. With G₁ and G₂ the perfect crystals' ballistic conductances, the specific resistance is 1/G − (1/G₁ + 1/G₂)/2, a formula that takes the arriving electrons' directions to be randomised. G is both spins' sum, as if they mixed freely in the crystals. 1 fΩ m² is 10⁻¹⁵ Ω m². In r²SCAN, PBEsol and LDA we left out the program's second self-consistent run, at 300 K and on refined k-points.", "structure_found_by": "The clean boundary is flat, ordered and at 0 K. 4,391 trials on interatomic potentials, ranked by the learned potential PET-MAD, proposed its forms, at the crystal's own composition. r²SCAN relaxed the best in a periodic bicrystal, whose boundaries are about 15 Å apart, and this is the lowest that ended soundly, or the simplest that ties with it. It was then set between two perfect crystals at r²SCAN's lattice, which were held at the offset of that bicrystal's grains, and r²SCAN relaxed the 21 Å between them again, in a slab with about 7 Å or more of each.", "tests": "On 15 ordered grain boundaries in 11 conductors, 25 Å of each crystal in the slab changed the resistance by at most 0.5%. Relaxing a region about 10 Å thicker around each of those boundaries changed its resistance by at most 2%. As a second code, SIESTA with TBtrans repeated 200 of our smaller ordered boundaries in PBEsol, on the same structures and by the same formula. Of those, 95 had a guest, and 183 were drawn at random. It gave no result on 2 more. Our DFT code's whole resistance differed from SIESTA's by a median 1.3%, and by at most 20%.", "lab_check": "We found no usable measurement of the resistance of a boundary or fault in such a compound. On elemental metals' clean boundaries this method missed its lab check, as in earlier studies, since real polycrystals resisted up to several times as much.", "doubts": ["Some of these results are doubtful; see the notes after them."], "results": {"r²SCAN": {"specific_resistance_fOhm_m2": 2.5, "conductance_per_fOhm_m2": 0.2663, "perfect_crystal's_ballistic_conductance_per_fOhm_m2": {"lower grain": 0.8, "upper grain": 0.79}, "percent_of_channels_reflected": {"lower grain": 66.7, "upper grain": 66.3}, "percent_that_must_reflect_for_want_of_a_channel_at_the_same_wavevector_of_this_cell": {"lower grain": 7.0, "upper grain": 6.0}, "specific_resistance_by_spin_fOhm_m2": {"up": 4.65, "down": 5.37}, "program's_estimate_of_the_k_sum's_error_in_the_conductance_percent": 0.4}, "PBEsol": {"specific_resistance_fOhm_m2": 2.51, "conductance_per_fOhm_m2": 0.2668, "perfect_crystal's_ballistic_conductance_per_fOhm_m2": {"lower grain": 0.807, "upper grain": 0.804}, "percent_of_channels_reflected": {"lower grain": 66.9, "upper grain": 66.8}, "percent_that_must_reflect_for_want_of_a_channel_at_the_same_wavevector_of_this_cell": {"lower grain": 6.0, "upper grain": 6.0}, "specific_resistance_by_spin_fOhm_m2": {"up": 4.99, "down": 5.04}, "program's_estimate_of_the_k_sum's_error_in_the_conductance_percent": 0.4}, "LDA": {"specific_resistance_fOhm_m2": 2.48, "conductance_per_fOhm_m2": 0.2691, "perfect_crystal's_ballistic_conductance_per_fOhm_m2": 0.808, "percent_of_channels_reflected": 66.7, "percent_that_must_reflect_for_want_of_a_channel_at_the_same_wavevector_of_this_cell": 6.0, "specific_resistance_by_spin_fOhm_m2": {"up": 4.95, "down": 4.95}, "program's_estimate_of_the_k_sum's_error_in_the_conductance_percent": 0.4}}, "range_across_methods_as_percent_of_their_mean": 1.1, "resistivity_that_one_such_boundary_across_a_line_every_10_nm_would_add_uOhm_cm": {"r²SCAN": 25.0, "PBEsol": 25.1, "LDA": 24.8}, "copper_calculated_likewise": {"boundary": "Σ5 (210)[001] symmetric tilt boundary", "specific_resistance_fOhm_m2": {"r²SCAN": 0.142, "PBEsol": 0.14, "LAK": 0.146}, "this_boundary's_over_that": {"r²SCAN": 18, "PBEsol": 18}}, "the_boundary": {"about": "In r²SCAN, for the clean boundary in the periodic bicrystal. A bond joins unlike atoms within 2.88 Å. An atom is disturbed if its neighbours lie, as a root mean square, over a tenth of the shortest bond from their places in either grain.", "lattice_constants_A": [5.316, 5.316, 5.316], "energy_J_m2": 1.024, "excess_volume_A3_per_A2": 0.07, "repeat's_area_A2": 70.6, "the_boundary's_plane_is": "no mirror or glide plane", "disturbed_atoms_per_nm2": 49.5, "net_bonds_missing_per_nm2": 2.8, "shortest_distances_A": {"bicrystal": {"Co–Co": 2.6, "Co–Si": 2.18, "Si–Si": 2.36}, "bulk": {"Co–Co": 3.76, "Co–Si": 2.3, "Si–Si": 2.66}}}, "its_electrons": {"method": "r²SCAN", "percent_reflected_at_0.15_eV_below_the_Fermi_level_at_it_and_0.15_eV_above": [67, 66, 65], "least_and_most_Bader_charge_e": {"between_the_crystals": {"Co": [-1.3, -0.44], "Si": [0.33, 0.61]}, "in_the_lower_crystal": {"Si": 0.58, "Co": -1.16}}, "least_and_most_moment_muB": {"Co": [-0.01, 0.47], "Si": [-0.01, 0.02]}}, "structure": {"repeat_in_the_plane_A": [[5.3155, 0.0, 0.0], [-2.6578, 13.2889, 0.0]], "lower_crystal": {"fills_the_heights_below_A": 3.565, "vectors_A": [[-5.3155, 0.0, 0.0], [2.6578, -13.2889, 0.0], [0.0, 3.7209, 0.5316]], "atoms_A": [["Co", -1.329, 6.91, 4.761], ["Si", 0.0, 6.644, 6.622], ["Si", 2.658, 6.113, 10.343]]}, "atoms_between_A": [["Co", 1.329, 12.761, 3.691], ["Si", -0.001, 1.335, 3.964], ["Si", 2.659, 1.335, 3.964], ["Co", 3.987, 3.194, 4.237], ["Si", 0.006, 5.047, 4.51], ["Si", 2.651, 5.047, 4.51], ["Co", -1.329, 6.904, 4.76], ["Si", -0.007, 8.768, 5.017], ["Si", 2.665, 8.768, 5.017], ["Co", -1.329, 10.636, 5.279], ["Si", -0.007, 12.502, 5.549], ["Si", 2.665, 12.502, 5.549], ["Co", 1.329, 1.075, 5.826], ["Si", 2.663, 2.927, 6.106], ["Si", -0.006, 2.927, 6.106], ["Co", 1.329, 4.778, 6.39], ["Si", 0.0, 6.64, 6.623], ["Si", 2.658, 6.64, 6.623], ["Co", 1.329, 8.505, 6.861], ["Si", 2.645, 10.375, 7.123], ["Si", 0.013, 10.375, 7.123], ["Co", 1.329, 12.242, 7.395], ["Si", 0.003, 0.811, 7.689], ["Si", 2.655, 0.811, 7.689], ["Co", 3.987, 2.667, 7.983], ["Si", 2.637, 4.51, 8.265], ["Si", 0.02, 4.51, 8.265], ["Co", 3.987, 6.364, 8.489], ["Si", -0.013, 8.24, 8.706], ["Si", 2.671, 8.24, 8.706], ["Co", -1.329, 10.114, 8.966], ["Si", -0.011, 11.987, 9.239], ["Si", 2.669, 11.987, 9.239], ["Co", 1.329, 0.562, 9.568], ["Si", 2.679, 2.397, 9.846], ["Si", -0.021, 2.397, 9.846], ["Co", 1.329, 4.231, 10.201], ["Si", 2.673, 6.101, 10.339], ["Si", -0.015, 6.101, 10.339], ["Co", 1.329, 7.976, 10.551], ["Si", 2.643, 9.866, 10.794], ["Si", 0.014, 9.866, 10.794], ["Co", 1.329, 11.753, 11.09], ["Si", 0.022, 0.305, 11.416], ["Si", 2.636, 0.305, 11.416], ["Co", 3.987, 2.162, 11.784], ["Si", 0.029, 3.983, 12.049], ["Si", 2.629, 3.983, 12.049], ["Co", 3.987, 5.815, 12.296], ["Si", -0.015, 7.708, 12.344], ["Si", 2.673, 7.708, 12.344], ["Co", -1.329, 9.624, 12.669], ["Si", 0.049, 11.52, 12.913], ["Si", 2.609, 11.52, 12.913], ["Co", 1.329, 0.001, 13.336], ["Si", 2.592, 1.911, 13.552], ["Si", 0.066, 1.911, 13.552], ["Si", 2.627, 5.625, 14.048], ["Si", 0.031, 5.625, 14.048], ["Co", 1.329, 7.482, 14.238], ["Si", 2.538, 9.325, 14.272], ["Si", 0.12, 9.325, 14.272], ["Co", 1.329, 3.652, 14.456], ["Co", 3.987, 0.655, 14.851], ["Co", -1.329, 11.167, 14.854], ["Co", 1.329, 11.239, 14.903], ["Si", -0.001, 2.061, 16.109], ["Si", 2.659, 2.061, 16.109], ["Si", 0.012, 7.25, 16.161], ["Si", 2.646, 7.25, 16.161], ["Si", 2.715, 12.695, 16.195], ["Si", -0.058, 12.695, 16.195], ["Si", 2.609, 4.639, 16.248], ["Si", 0.049, 4.639, 16.248], ["Si", 2.769, 10.073, 16.5], ["Si", -0.112, 10.073, 16.5], ["Co", 3.987, 3.379, 17.443], ["Co", 1.329, 0.771, 17.461], ["Co", 1.329, 11.327, 17.561], ["Co", -1.329, 8.538, 17.564], ["Co", 1.329, 6.006, 17.566], ["Si", -0.015, 2.044, 18.857], ["Si", 2.673, 2.044, 18.857], ["Si", -0.012, 12.708, 18.871], ["Si", 2.67, 12.708, 18.871], ["Si", -0.01, 4.662, 18.916], ["Si", 2.668, 4.662, 18.916], ["Si", 2.637, 7.3, 18.962], ["Si", 0.021, 7.3, 18.962], ["Si", 2.665, 9.974, 18.986], ["Si", -0.007, 9.974, 18.986], ["Co", -1.329, 11.354, 20.205], ["Co", 3.987, 0.719, 20.207], ["Co", 1.329, 3.335, 20.212], ["Co", 3.987, 5.978, 20.252], ["Co", 1.329, 8.667, 20.256], ["Si", 0.011, 4.663, 21.572], ["Si", 2.647, 4.663, 21.572], ["Si", 0.005, 12.671, 21.551], ["Si", 2.653, 12.671, 21.551], ["Si", 2.662, 7.328, 21.581], ["Si", -0.004, 7.328, 21.581], ["Si", 2.658, 2.025, 21.558], ["Si", 0.0, 2.025, 21.558], ["Si", 2.666, 10.012, 21.582], ["Si", -0.008, 10.012, 21.582], ["Co", 1.329, 0.697, 22.888], ["Co", 1.329, 11.341, 22.888], ["Co", -1.329, 8.674, 22.899], ["Co", 1.329, 6.001, 22.901], ["Co", 3.987, 3.345, 22.894], ["Si", 2.656, 2.023, 24.224], ["Si", 2.66, 12.659, 24.223], ["Si", 0.004, 10.004, 24.226], ["Si", 2.657, 7.339, 24.227], ["Si", -0.004, 4.678, 24.228], ["Si", 0.002, 2.023, 24.224], ["Si", -0.003, 12.659, 24.223], ["Si", 2.654, 10.004, 24.226], ["Si", 0.001, 7.339, 24.227], ["Si", 2.662, 4.678, 24.228]], "upper_crystal": {"fills_the_heights_above_A": 24.895, "vectors_A": [[-2.6578, -2.6578, 0.0], [2.6578, -2.6578, 0.0], [0.0, 2.6578, 2.6578]], "atoms_A": [["Co", 3.987, 8.67, 17.586], ["Si", 2.658, 9.998, 18.915], ["Si", 0.0, 12.656, 21.572]]}}, "notes_on_the_results": {"doubts": ["In PBEsol and LDA: the program warned of lost moment."]}, "run_times": ["r²SCAN relaxation between two leads, in our DFT code (195 atoms): 57 s on one H100.", "r²SCAN transmission in our DFT code (285 atoms): 645 s on one H100.", "PBEsol transmission in our DFT code (285 atoms): 462 s on one H100.", "LDA transmission in our DFT code (285 atoms): 721 s on one H100."]}